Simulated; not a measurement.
{"formula": "Fr2RbMnO4", "space_group": "Imm2", "property": "refractive index and optical absorption", "method": {"name": "r²SCAN+U by independent particles, moved to HSE06's gap, without excitons, local fields, phonons or spin–orbit coupling", "program": "dft", "known_error": "We have no test on magnets, and in our tests on 54 other crystals with direct gaps over 1.2 eV, it missed the refractive index measured below the gap by 3% on average."}, "notes": ["In a magnet one shift for all transitions is crude, and those within an ion's own shell, which colour many such crystals, are missing.", "The onsets share the error of HSE06's gap. In our tests on 44 magnetic insulators of 3d metals, HSE06 missed the measured gap, mostly an edge of absorption, by 0.7 eV on average, and was usually too wide.", "The remaining notes are on the crystal's structure and ground state.", "Nearly all the compounds of Fr from which the hull is built are copies of like elements' compounds, so a missing competing phase is likelier than usual.", "In our tests on oxides, the gap in r²SCAN with a U missed measured ones by 0.5 eV on average, and was about as often too wide as too narrow.", "r²SCAN+U can choose the wrong magnetic order, or give one to a crystal that really has none."], "caution": "Some of these results are doubtful; see the notes after them.", "structure": {"cell": {"a": 6.461, "b": 8.625, "c": 6.847}, "sites": [["Fr", "4d", 0, 0.2438, 0], ["Rb", "2a", 0, 0, 0.5222], ["Mn", "2b", 0, 0.5, 0.4439], ["O", "4c", 0.2879, 0, 0.7972], ["O", "4d", 0, 0.336, 0.5804]], "relaxed_in": "r²SCAN+U (U = 1.7 eV on Mn)", "starting_structure": "a guess, made by putting other elements into another crystal's structure, with its cell estimated from like compounds, by learned potentials and a fit to DFT's volumes"}, "values": {"refractive_index_at_long_wavelengths": 1.81, "electronic_permittivity": 3.27, "refractive_index_at_589_nm": 1.86, "refractive_index_at_589_nm_by_polarisation": {"along a": 1.85, "along b": 1.86, "along c": 1.86}, "birefringence_at_long_wavelengths": 0.013, "birefringence_at_589_nm": 0.014, "abbe_number": 21, "onset_of_direct_absorption_at_1_per_μm_eV": 3.47, "onset_above_band_gap_eV": 0.04, "onset_of_direct_absorption_at_10_per_μm_eV": 3.56, "direct_absorption_at_589_nm_per_μm": 0, "efficiency_of_an_ideal_solar_cell_0.5_μm_thick_by_direct_absorption_percent": 1.4}, "ground_state": {"method": "r²SCAN+U", "program": "dft", "energy_above_hull_meV_per_atom": 17, "magnetic_order": "antiferromagnetic", "kind_of_order_is_decided_in_this_method": false}, "notes_on_the_results": {"notes": ["Every transition is moved up by 1.09 eV, which makes the least direct gap 3.45 eV, as in HSE06. The band gap in HSE06 is 3.43 eV, and without phonons nothing is absorbed between the two.", "The transition across r²SCAN+U's least direct gap is forbidden or nearly so: its Kane energy 2|p|²/m is under 0.01 eV. No transition at that point up to 3.0 eV higher has a mean Kane energy of 1 eV.", "The polarisations' onsets lie close together: their spread, from where one reaches 1 per μm to where all do, is 0.05 eV.", "Up to 10 eV, the mean ε₂, smoothed by 0.1 eV, has 6 peaks, of which the lowest in energy and the most prominent are 1.4 at 3.7 eV, 2.6 at 6.3 eV, 5.1 at 7.1 eV and 4.9 at 8.1 eV.", "The order of its spins splits polarisations that the given structure makes alike, so the spread of the onsets is unsure, and the birefringence may owe something to that order.", "The remaining notes are on the crystal's structure and ground state.", "The magnetic order is undecided, since the lowest states are too close to rank with confidence.", "The gap depends on the order: in r²SCAN+U and on the same k-points, another state, with a net moment of 2.0 μB per formula unit, has a gap that is 0.18 eV narrower."]}, "run_times": {"this_property": ["HSE06 single point with band energies (16 atoms, 18 k-points, bands at 7 k-points, spin-polarised): 77 s on 32 vCPUs (Intel Xeon).", "r²SCAN+U single point with independent-particle optics, 2 runs (16 atoms, 96 k-points, spin-polarised): 87 s (1 k-point for the optics, 38 empty bands) and 54 min (81 empty bands, k·p interpolation between the k-points) on 16 vCPUs (Intel Xeon).", "Together these used 16 vCPU-hours."]}}